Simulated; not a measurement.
{"formula": "Pd9Cu2Au", "space_group": "P4/mmm", "property": "magnetic moments under pressure", "method": {"name": "r²SCAN, from cells of slightly less and more volume with the shape and atoms relaxed, at 0 K", "program": "dft", "known_error": "In our tests of r²SCAN on three strongly magnetic metals, the net moment's fall with pressure was within 12% of the measured one in two of them, but three times too small in YFe₂, and in 29 crystals whose d ln m/d ln V was 1 or more, another meta-GGA found no magnetic order in half, and typically differed by a factor of two in the rest."}, "notes": ["The values leave out spin–orbit coupling."], "caution": "The crystal's structure or ground state is in some doubt; see the notes after the results.", "structure": {"cell": {"a": 3.887, "c": 11.604}, "sites": [["Pd", "1a", 0, 0, 0], ["Pd", "2e", 0, 0.5, 0.5], ["Pd", "2g", 0, 0, 0.3385], ["Pd", "4i", 0, 0.5, 0.1762], ["Cu", "2h", 0.5, 0.5, 0.3376], ["Au", "1c", 0.5, 0.5, 0]], "relaxed_in": "r²SCAN", "starting_structure": "a calculated one from the Alexandria database"}, "values": {"log_moment_slope_with_log_volume": null, "hydrostatic_bulk_modulus_GPa": 177}, "ground_state": {"method": "r²SCAN", "program": "dft", "energy_above_hull_meV_per_atom": 2, "magnetic_order": "ferromagnetic", "kind_of_order_is_decided_in_this_method": false}, "notes_on_the_results": {"notes": ["With 2% less and more volume (steps of 0.02 in ln V), and the shape and atoms relaxed, in the same magnetic order, the pressure changes by +3.75 and −3.34 GPa, which is a bulk modulus of 177 GPa. Each 1% of volume changes a by 0.33% and c by 0.34%.", "The moments are too weak for a slope, at 0.037 μB per atom. From the squeezed cell to the stretched one, the integral of the spin density's size is 0.000, 0.037 and 0.082 μB per atom.", "The remaining notes are on the crystal's structure and ground state.", "The magnetic order is undecided, since the lowest states are too close to rank with confidence. DFT often gives a metal weak moments that the real one lacks, so this one's may not be real."]}, "run_times": {"this_property": ["r²SCAN relaxation in a fixed cell, 9 runs (12 atoms, 486 k-points, spin-polarised): from 29 s (1 step) to 51 s (2 steps) on 16 vCPUs (Intel Xeon), summing to 6.0 min."]}}